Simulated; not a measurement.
{"material": "amorphous Sc₀.₇Al₀.₃O₁.₂₉N₀.₁₄ on GaN", "family": "amorphous insulators on GaN and silicon carbide", "design": {"channel": "GaN", "host": "Sc", "guest": "Al", "share": 0.3, "nitrogen": 0.1}, "what": "one cell of amorphous Sc₀.₇Al₀.₃O₁.₂₉N₀.₁₄", "formula": "Al14Sc33N7O60", "method": "Quenched from the melt with the learned potential PET-MAD, which also gave the vibrations, and relaxed with its cell in r²SCAN (our DFT code). The gap with vibrations is from one snapshot, so its difference from the gap at rest is noisy. A gap is at Γ. It passes over one filled level for every 20 anions, and up to as many empty ones that are spread over fewer than ten atoms. The optical permittivity is from r²SCAN in VASP.", "check_against_measurements": {"summary": "Barriers for holes were compared with 18 photoemission values from three groups, mostly of simple oxides on GaN. A change of insulator within one group's values was 0.63 eV off, against 1.03 eV for predicting no change, but among the metal oxides alone it was hardly better than predicting no change. Barriers for electrons failed the same check (1.6 eV off, no better than no change), and oxynitrides, the interface's own dipole and the other properties are unchecked.", "properties": {"barrier for holes": {"bar": "missed, with an error in a change of 0.63 eV, where 0.5 was allowed and predicting no change gives 1.03", "least_change_taken_as_resolved": "0.65 eV"}}, "failed": {"barrier for electrons": "an error in a change of 1.63 eV, against a bar of 0.50 and 1.60 for predicting no change"}}, "known_limit": "Against 12 measured cases on GaN and SiC, ten of this method's conduction edges were within about 0.8 eV, as often high as low. MgO's was about 3 eV too low, and that of an oxide of Al and Ti 1.5 eV too high. So a change in the barrier for electrons between insulators was no better than predicting none.", "caveats": ["By our own rule, a cell is partly crystallised if its cations' strongest Bragg peak is over half a perfect crystal's. Glassy ones have 0.15 to 0.4 of it, and some lie between.", "The hybrid's gaps of these glasses can miss those of real films by about 2 eV either way. Silica's is 9.9 eV against a measured 8.9 (Afanas'ev and Stesmans, 2000), and MgO's barriers on GaN are 2.3 eV for holes and 0.1 for electrons, against a measured 1.2 and 2.8 (Supardan and colleagues, 2019)."], "quench_ps": 13.8, "partly_crystallised": false, "gap_ev": {"r2scan": 3.831, "hse06": 4.846, "dielectric_dependent_pbe0": 5.605, "dielectric_dependent_pbe0_with_vibrations": 5.453}, "cations": {"Al": {"anions_around": 4.071, "median_bond_angstrom": 1.774}, "Sc": {"anions_around": 5.667, "median_bond_angstrom": 2.114}}, "largest_force_left_ev_angstrom": 0.045, "structure_from_learned_potential": {"lattice_angstrom": [[11.284, 0.0, 0.0], [0.0, 11.284, 0.0], [0.0, 0.0, 11.284]], "sites_fractional": [["Sc", 0.658, 0.422, 0.9301], ["Al", 0.5113, 0.2511, 0.3375], ["Al", 0.0102, 0.1818, 0.2845], ["Al", 0.0905, 0.4193, 0.4448], ["Sc", 0.5826, 0.2135, 0.6338], ["O", 0.5441, 0.0434, 0.5768], ["O", 0.64, 0.8325, 0.5061], ["O", 0.2275, 0.9071, 0.7061], ["Sc", 0.6999, 0.9917, 0.637], ["Sc", 0.0791, 0.6184, 0.1156], ["O", 0.5158, 0.0295, 0.0911], ["O", 0.5239, 0.2903, 0.9331], ["Sc", 0.3199, 0.0645, 0.7508], ["O", 0.9726, 0.5993, 0.9571], ["O", 0.6519, 0.5703, 0.8381], ["O", 0.7834, 0.8961, 0.0318], ["O", 0.0072, 0.7874, 0.1419], ["O", 0.2392, 0.8577, 0.9351], ["O", 0.1901, 0.7298, 0.2541], ["Al", 0.8295, 0.9023, 0.8811], ["O", 0.5545, 0.5102, 0.0628], ["Sc", 0.7382, 0.4725, 0.6952], ["Al", 0.0096, 0.6872, 0.8381], ["Al", 0.201, 0.5167, 0.8805], ["O", 0.8728, 0.7216, 0.4406], ["O", 0.4018, 0.2179, 0.6858], ["Sc", 0.8281, 0.1994, 0.7696], ["O", 0.4312, 0.7488, 0.1304], ["O", 0.0317, 0.331, 0.3297], ["Al", 0.0884, 0.2415, 0.8305], ["O", 0.5898, 0.889, 0.2822], ["Sc", 0.814, 0.7646, 0.6046], ["Sc", 0.0581, 0.7106, 0.378], ["O", 0.5936, 0.2709, 0.4667], ["O", 0.0346, 0.4346, 0.1067], ["O", 0.6956, 0.6319, 0.616], ["N", 0.7986, 0.4012, 0.2954], ["Sc", 0.5685, 0.1167, 0.9329], ["O", 0.3273, 0.431, 0.6263], ["Sc", 0.3075, 0.2773, 0.5362], ["O", 0.9325, 0.6681, 0.6994], ["Sc", 0.7184, 0.7763, 0.3398], ["O", 0.001, 0.1954, 0.7102], ["Sc", 0.9377, 0.42, 0.9539], ["Sc", 0.552, 0.6685, 0.5105], ["N", 0.4338, 0.6879, 0.6572], ["O", 0.3009, 0.9525, 0.1614], ["O", 0.043, 0.018, 0.0457], ["N", 0.1565, 0.6313, 0.7672], ["Sc", 0.1571, 0.1673, 0.0585], ["Sc", 0.126, 0.9201, 0.205], ["O", 0.5856, 0.3791, 0.7077], ["O", 0.1096, 0.3942, 0.8527], ["O", 0.7331, 0.1351, 0.0404], ["O", 0.1331, 0.3005, 0.5336], ["O", 0.7985, 0.4036, 0.5421], ["Sc", 0.7694, 0.2574, 0.4404], ["Sc", 0.4313, 0.3547, 0.0813], ["O", 0.9841, 0.5697, 0.2875], ["O", 0.3588, 0.8776, 0.4282], ["O", 0.8333, 0.9132, 0.2722], ["O", 0.6999, 0.1425, 0.296], ["O", 0.8539, 0.9376, 0.5503], ["N", 0.1948, 0.126, 0.8699], ["O", 0.7651, 0.6946, 0.1788], ["Sc", 0.2108, 0.9049, 0.52], ["Sc", 0.0592, 0.1467, 0.5567], ["O", 0.9928, 0.2338, 0.9591], ["Al", 0.0655, 0.6229, 0.6294], ["Sc", 0.5107, 0.9641, 0.4244], ["Sc", 0.1078, 0.9568, 0.8857], ["N", 0.0714, 0.9041, 0.3913], ["O", 0.8791, 0.05, 0.8711], ["O", 0.4453, 0.7391, 0.8988], ["O", 0.3303, 0.2045, 0.1054], ["O", 0.448, 0.107, 0.3224], ["O", 0.6595, 0.1141, 0.7806], ["Al", 0.9493, 0.4266, 0.2337], ["Sc", 0.3994, 0.8855, 0.0106], ["Sc", 0.4222, 0.3804, 0.7673], ["Sc", 0.685, 0.5344, 0.1897], ["O", 0.1564, 0.7154, 0.5352], ["O", 0.3829, 0.3348, 0.3803], ["O", 0.3478, 0.4839, 0.174], ["Sc", 0.3987, 0.6076, 0.0366], ["N", 0.8102, 0.3686, 0.8273], ["O", 0.9399, 0.1218, 0.4123], ["O", 0.2149, 0.6112, 0.0065], ["O", 0.0084, 0.5253, 0.5225], ["O", 0.3497, 0.4617, 0.9069], ["O", 0.6668, 0.6051, 0.3679], ["Sc", 0.5764, 0.7098, 0.7771], ["Al", 0.3472, 0.4822, 0.3288], ["Al", 0.8577, 0.8127, 0.1393], ["Sc", 0.3606, 0.7571, 0.2891], ["O", 0.7651, 0.1642, 0.5982], ["O", 0.9712, 0.835, 0.863], ["O", 0.5587, 0.3122, 0.2011], ["O", 0.7775, 0.4233, 0.0644], ["N", 0.4126, 0.616, 0.4], ["O", 0.1354, 0.112, 0.233], ["O", 0.9114, 0.1879, 0.1666], ["Al", 0.3905, 0.0792, 0.1799], ["Al", 0.9192, 0.9578, 0.4071], ["O", 0.7298, 0.8519, 0.7645], ["O", 0.2261, 0.0898, 0.5631], ["Al", 0.903, 0.1132, 0.0202], ["Sc", 0.6795, 0.0082, 0.1805], ["Sc", 0.3085, 0.5948, 0.5513], ["Sc", 0.7403, 0.2691, 0.1715], ["Sc", 0.8285, 0.5342, 0.4286], ["Sc", 0.2999, 0.7599, 0.7831], ["O", 0.4417, 0.0049, 0.8662], ["O", 0.2132, 0.499, 0.4074]]}, "structure_after_r2scan": {"lattice_angstrom": [[11.23, -0.191, 0.002], [-0.191, 11.172, -0.212], [0.002, -0.212, 11.395]], "sites_fractional": [["Sc", 0.6578, 0.4222, 0.9231], ["Al", 0.5086, 0.2585, 0.345], ["Al", 0.0068, 0.1805, 0.286], ["Al", 0.0969, 0.4156, 0.4404], ["Sc", 0.5793, 0.2239, 0.648], ["O", 0.5372, 0.0458, 0.5849], ["O", 0.6377, 0.8326, 0.5088], ["O", 0.2392, 0.9082, 0.7094], ["Sc", 0.6941, 0.9949, 0.6389], ["Sc", 0.0824, 0.6206, 0.1169], ["O", 0.515, 0.0253, 0.0968], ["O", 0.542, 0.2793, 0.9557], ["Sc", 0.3259, 0.0773, 0.7541], ["O", 0.9709, 0.6001, 0.9611], ["O", 0.6699, 0.5834, 0.8473], ["O", 0.785, 0.8857, 0.032], ["O", 0.0069, 0.7891, 0.1396], ["O", 0.2364, 0.8521, 0.9352], ["O", 0.1881, 0.732, 0.2558], ["Al", 0.8282, 0.8973, 0.8824], ["O", 0.555, 0.5054, 0.0585], ["Sc", 0.7583, 0.4861, 0.7007], ["Al", 0.0028, 0.6811, 0.8394], ["Al", 0.2008, 0.5199, 0.8747], ["O", 0.8723, 0.7234, 0.445], ["O", 0.3997, 0.2395, 0.6815], ["Sc", 0.8325, 0.1981, 0.7708], ["O", 0.4308, 0.7478, 0.1224], ["O", 0.0324, 0.3331, 0.323], ["Al", 0.0905, 0.2389, 0.834], ["O", 0.5843, 0.883, 0.2868], ["Sc", 0.8163, 0.768, 0.6084], ["Sc", 0.0593, 0.7068, 0.3822], ["O", 0.5872, 0.2721, 0.4761], ["O", 0.0375, 0.436, 0.1079], ["O", 0.692, 0.6367, 0.6215], ["N", 0.8008, 0.3948, 0.2967], ["Sc", 0.5757, 0.1096, 0.9383], ["O", 0.305, 0.4386, 0.5961], ["Sc", 0.3066, 0.2685, 0.5308], ["O", 0.9232, 0.65, 0.6999], ["Sc", 0.7148, 0.7727, 0.3404], ["O", 0.0059, 0.1901, 0.7108], ["Sc", 0.9384, 0.4175, 0.9576], ["Sc", 0.5545, 0.6623, 0.5088], ["N", 0.4369, 0.6506, 0.6597], ["O", 0.3022, 0.9437, 0.1706], ["O", 0.0433, 0.0189, 0.0421], ["N", 0.1497, 0.6334, 0.7701], ["Sc", 0.1541, 0.1705, 0.0637], ["Sc", 0.1255, 0.9189, 0.2125], ["O", 0.5936, 0.3949, 0.7185], ["O", 0.1085, 0.3939, 0.8545], ["O", 0.7357, 0.1211, 0.0452], ["O", 0.1309, 0.2906, 0.5177], ["O", 0.7967, 0.4096, 0.543], ["Sc", 0.7644, 0.2555, 0.4447], ["Sc", 0.4435, 0.3456, 0.0902], ["O", 0.9762, 0.5754, 0.2837], ["O", 0.3584, 0.8779, 0.4326], ["O", 0.8322, 0.9081, 0.2746], ["O", 0.6959, 0.1396, 0.2965], ["O", 0.8548, 0.9426, 0.5547], ["N", 0.1969, 0.1279, 0.8758], ["O", 0.7589, 0.6889, 0.181], ["Sc", 0.2128, 0.9077, 0.5253], ["Sc", 0.0551, 0.1387, 0.555], ["O", 0.9893, 0.2327, 0.9574], ["Al", 0.0635, 0.6193, 0.6318], ["Sc", 0.5104, 0.9698, 0.4273], ["Sc", 0.1111, 0.9547, 0.8855], ["N", 0.0716, 0.906, 0.399], ["O", 0.8748, 0.0465, 0.8712], ["O", 0.4486, 0.7442, 0.8929], ["O", 0.3311, 0.1972, 0.1122], ["O", 0.4451, 0.1101, 0.3279], ["O", 0.6591, 0.119, 0.7818], ["Al", 0.9507, 0.4257, 0.2325], ["Sc", 0.3978, 0.8833, 0.0103], ["Sc", 0.4269, 0.4533, 0.7203], ["Sc", 0.6808, 0.5223, 0.1914], ["O", 0.1536, 0.719, 0.5424], ["O", 0.3782, 0.34, 0.3758], ["O", 0.3489, 0.4787, 0.1645], ["Sc", 0.4024, 0.6008, 0.0283], ["N", 0.8145, 0.3701, 0.8254], ["O", 0.935, 0.1205, 0.4105], ["O", 0.2183, 0.6061, 0.0072], ["O", 0.014, 0.5228, 0.5169], ["O", 0.3551, 0.482, 0.8751], ["O", 0.6668, 0.5979, 0.3702], ["Sc", 0.5867, 0.7085, 0.7787], ["Al", 0.3444, 0.4834, 0.3176], ["Al", 0.856, 0.8051, 0.1388], ["Sc", 0.3641, 0.7652, 0.2811], ["O", 0.7629, 0.1672, 0.5998], ["O", 0.9678, 0.8319, 0.8542], ["O", 0.5649, 0.3239, 0.216], ["O", 0.7751, 0.4155, 0.0649], ["N", 0.4144, 0.6227, 0.3892], ["O", 0.1319, 0.1092, 0.2361], ["O", 0.9139, 0.187, 0.1649], ["Al", 0.39, 0.0759, 0.1856], ["Al", 0.9173, 0.9545, 0.4102], ["O", 0.7262, 0.8533, 0.7644], ["O", 0.225, 0.0902, 0.5697], ["Al", 0.9032, 0.1092, 0.0198], ["Sc", 0.6784, 0.9994, 0.1819], ["Sc", 0.3017, 0.6036, 0.5307], ["Sc", 0.7402, 0.2636, 0.1713], ["Sc", 0.8292, 0.5321, 0.4256], ["Sc", 0.2998, 0.7598, 0.7849], ["O", 0.439, 0.0074, 0.8682], ["O", 0.2065, 0.5095, 0.3869]]}, "run_times": ["r²SCAN and HSE06 on the channel's crystal in our DFT code (4 atoms): 11 s on 16 vCPUs (Intel Xeon).", "melt, quench and vibrations of the glass with PET-MAD, 6 runs (114 atoms): 1,691 to 1,789 s each on 4 vCPUs (AMD EPYC).", "r²SCAN relaxation of the glass in our DFT code, 6 runs (114 atoms): 129 to 417 s each on 16 vCPUs (AMD EPYC, Intel Xeon).", "levels of the glass in our DFT code, once with HSE06 and twice with dielectric-dependent PBE0, 6 runs (114 atoms): 328 to 854 s each on 16 vCPUs (Intel Xeon).", "melt and quench of the insulator on the channel with PET-MAD, 10 runs (298 atoms): 1,222 to 1,636 s each on 16 vCPUs (AMD EPYC).", "r²SCAN relaxation of the stack in our DFT code, 10 runs (388 atoms): 391 to 785 s each on 16 vCPUs (AMD EPYC, Intel Xeon)."]}